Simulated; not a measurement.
{"material": "amorphous Hf₀.₈Si₀.₂O₂ on Si", "family": "amorphous insulators on silicon, germanium and other cubic channels", "design": {"channel": "Si", "host": "Hf", "guest": "Si", "share": 0.2, "nitrogen": 0}, "what": "one cell of amorphous Hf₀.₈Si₀.₂O₂", "formula": "Hf28O70Si7", "method": "Quenched from the melt with the learned potential PET-MAD, which also gave the vibrations, and relaxed with its cell in r²SCAN (our DFT code). The gap with vibrations is from one snapshot, so its difference from the gap at rest is noisy. A gap is at Γ. It passes over one filled level for every 20 anions, and up to as many empty ones that are spread over fewer than ten atoms. The optical permittivity is from r²SCAN in VASP.", "check_against_measurements": {"summary": "This method failed its check, against internal photoemission from one group on 12 channels and photoemission from seven groups on silicon. Between channels, a change in the insulator's conduction edge over the channel's valence edge was 0.68 eV off (root mean square), where 0.5 was allowed and predicting no change gives 0.70. A change of insulator was 0.69 eV off for electrons, against 0.64, and 0.87 for holes, against 0.92. Without silica, both were about twice as far off as predicting no change. Against internal photoemission, the conduction edges of insulators other than silica lay 0.5 eV too low on silicon, on average, and 0.5 eV too high on germanium. Barriers for holes were 0.7 eV too high on average, and Al₂O₃'s and HfO₂'s on silicon 0.9 to 2.3 eV too high. Nine of the alloy channels weren't compared, SiGe among them. The channel's gap, which the barrier for electrons subtracts, is unchecked, as are the density, the permittivity and the bonds.", "properties": {}}, "caveats": ["By our own rule, a cell is partly crystallised if its cations' strongest Bragg peak is over half a perfect crystal's. Glassy ones have 0.15 to 0.4 of it, and some lie between.", "The hybrid's gaps of these glasses can miss those of real films by about 2 eV either way. Silica's is 9.9 eV against a measured 8.9 (Afanas'ev and Stesmans, 2000)."], "quench_ps": 13.8, "partly_crystallised": false, "density_g_cm3": 6.925, "optical_permittivity_zz": 3.405, "gap_ev": {"r2scan": 4.617, "hse06": 5.696, "dielectric_dependent_pbe0": 6.869, "dielectric_dependent_pbe0_with_vibrations": 6.538}, "cations": {"Hf": {"anions_around": 6.071, "median_bond_angstrom": 2.092}, "Si": {"anions_around": 4.0, "median_bond_angstrom": 1.62}}, "largest_force_left_ev_angstrom": 0.028, "structure_from_learned_potential": {"lattice_angstrom": [[11.621, 0.0, 0.0], [0.0, 11.621, 0.0], [0.0, 0.0, 11.621]], "sites_fractional": [["O", 0.262, 0.9444, 0.3551], ["Hf", 0.1135, 0.112, 0.7047], ["Hf", 0.0744, 0.5751, 0.9773], ["O", 0.2157, 0.6056, 0.6997], ["Hf", 0.1132, 0.7736, 0.7508], ["O", 0.161, 0.2405, 0.1081], ["O", 0.2749, 0.7775, 0.8319], ["Hf", 0.5585, 0.4096, 0.1923], ["O", 0.7617, 0.1875, 0.0363], ["O", 0.4271, 0.4814, 0.5529], ["Hf", 0.7757, 0.5773, 0.084], ["O", 0.2427, 0.8839, 0.5795], ["O", 0.939, 0.6401, 0.0729], ["Hf", 0.8434, 0.5221, 0.4051], ["O", 0.6511, 0.0492, 0.8852], ["O", 0.1477, 0.2553, 0.3383], ["O", 0.3751, 0.2702, 0.4205], ["O", 0.9451, 0.2712, 0.9303], ["O", 0.5039, 0.6845, 0.6774], ["Hf", 0.1106, 0.303, 0.9509], ["O", 0.3176, 0.1071, 0.2301], ["O", 0.5694, 0.3642, 0.0228], ["Hf", 0.3739, 0.6403, 0.7711], ["O", 0.4514, 0.7175, 0.3253], ["O", 0.9512, 0.0708, 0.677], ["O", 0.6681, 0.5785, 0.9338], ["O", 0.2931, 0.3283, 0.7261], ["Si", 0.2054, 0.8534, 0.4452], ["O", 0.7321, 0.9474, 0.7008], ["O", 0.8876, 0.9095, 0.1578], ["O", 0.8614, 0.8927, 0.4857], ["Hf", 0.917, 0.8152, 0.0279], ["Si", 0.3775, 0.3407, 0.8344], ["Si", 0.7233, 0.9402, 0.8434], ["O", 0.0628, 0.2961, 0.663], ["O", 0.1826, 0.4187, 0.5084], ["O", 0.6111, 0.8636, 0.5022], ["O", 0.9069, 0.1841, 0.4739], ["Si", 0.342, 0.9826, 0.6242], ["O", 0.2778, 0.0634, 0.7131], ["Hf", 0.3027, 0.7706, 0.0104], ["O", 0.0935, 0.8297, 0.0067], ["O", 0.3044, 0.314, 0.9506], ["O", 0.4373, 0.6758, 0.9295], ["O", 0.2257, 0.6196, 0.019], ["O", 0.1417, 0.1537, 0.8714], ["Hf", 0.2843, 0.1315, 0.4041], ["Hf", 0.0538, 0.2779, 0.4876], ["O", 0.2821, 0.7703, 0.1962], ["O", 0.5278, 0.4844, 0.3532], ["Hf", 0.3431, 0.4337, 0.4153], ["Hf", 0.83, 0.0335, 0.5725], ["O", 0.9125, 0.2182, 0.2275], ["O", 0.3984, 0.3556, 0.2033], ["Hf", 0.135, 0.9929, 0.9604], ["Si", 0.9621, 0.7929, 0.4902], ["O", 0.0081, 0.7726, 0.6193], ["Hf", 0.1736, 0.4348, 0.6806], ["O", 0.25, 0.725, 0.4202], ["O", 0.6344, 0.8276, 0.8509], ["Hf", 0.5835, 0.7368, 0.9987], ["Si", 0.317, 0.6844, 0.3039], ["O", 0.1126, 0.4492, 0.8542], ["O", 0.4988, 0.272, 0.8267], ["O", 0.2919, 0.5497, 0.2943], ["Hf", 0.5932, 0.1918, 0.9549], ["Hf", 0.8664, 0.0764, 0.1311], ["O", 0.017, 0.6808, 0.8515], ["O", 0.642, 0.4641, 0.6909], ["Hf", 0.5831, 0.8342, 0.6612], ["O", 0.8423, 0.9206, 0.9102], ["O", 0.7425, 0.3821, 0.4622], ["Hf", 0.6086, 0.6585, 0.3148], ["Hf", 0.6534, 0.9473, 0.3572], ["O", 0.466, 0.8314, 0.0821], ["Hf", 0.045, 0.3238, 0.2197], ["Hf", 0.3387, 0.2306, 0.112], ["Hf", 0.7684, 0.2168, 0.363], ["O", 0.7494, 0.7488, 0.0487], ["O", 0.0991, 0.9421, 0.7952], ["O", 0.5101, 0.9784, 0.2829], ["O", 0.9714, 0.4041, 0.367], ["Hf", 0.5996, 0.4712, 0.5291], ["O", 0.772, 0.5499, 0.258], ["O", 0.0151, 0.0628, 0.0511], ["Hf", 0.3685, 0.9376, 0.2054], ["O", 0.6875, 0.6059, 0.4695], ["O", 0.0685, 0.855, 0.423], ["O", 0.7548, 0.0663, 0.2672], ["O", 0.4471, 0.9205, 0.6896], ["Hf", 0.6071, 0.4425, 0.853], ["O", 0.5943, 0.5943, 0.1451], ["O", 0.3867, 0.0509, 0.5139], ["O", 0.4258, 0.4753, 0.8284], ["O", 0.6885, 0.7999, 0.2829], ["O", 0.151, 0.1363, 0.5253], ["O", 0.2825, 0.9537, 0.0429], ["O", 0.0579, 0.429, 0.0803], ["Si", 0.8184, 0.301, 0.9691], ["O", 0.7249, 0.3115, 0.8649], ["O", 0.6983, 0.0989, 0.4737], ["O", 0.6593, 0.2952, 0.256], ["O", 0.9238, 0.6684, 0.4393], ["O", 0.8159, 0.4163, 0.0459], ["O", 0.4664, 0.1388, 0.0479]]}, "structure_after_r2scan": {"lattice_angstrom": [[11.523, 0.027, 0.523], [0.027, 11.309, 0.052], [0.523, 0.052, 11.643]], "sites_fractional": [["O", 0.2751, 0.9482, 0.3465], ["Hf", 0.1006, 0.1016, 0.715], ["Hf", 0.0788, 0.5678, 0.9729], ["O", 0.2186, 0.5939, 0.7105], ["Hf", 0.129, 0.7727, 0.7354], ["O", 0.1999, 0.316, 0.1335], ["O", 0.2842, 0.7726, 0.8207], ["Hf", 0.5756, 0.4191, 0.2035], ["O", 0.7353, 0.1825, 0.0614], ["O", 0.4078, 0.4755, 0.5715], ["Hf", 0.7711, 0.5974, 0.0925], ["O", 0.2383, 0.8743, 0.5745], ["O", 0.9347, 0.6487, 0.0564], ["Hf", 0.8369, 0.538, 0.4138], ["O", 0.6694, 0.0218, 0.8915], ["O", 0.14, 0.2511, 0.3506], ["O", 0.3726, 0.269, 0.4334], ["O", 0.9269, 0.2622, 0.9894], ["O", 0.5136, 0.656, 0.6583], ["Hf", 0.1153, 0.2885, 0.986], ["O", 0.3206, 0.1293, 0.2288], ["O", 0.5333, 0.3403, 0.0397], ["Hf", 0.3768, 0.6246, 0.7719], ["O", 0.4451, 0.7234, 0.3219], ["O", 0.938, 0.0659, 0.6818], ["O", 0.6679, 0.5676, 0.9417], ["O", 0.3069, 0.2931, 0.7219], ["Si", 0.2059, 0.859, 0.4375], ["O", 0.7001, 0.9533, 0.675], ["O", 0.9339, 0.9669, 0.0329], ["O", 0.8581, 0.8917, 0.4964], ["Hf", 0.9241, 0.8056, 0.9563], ["Si", 0.382, 0.307, 0.8293], ["Si", 0.7165, 0.9154, 0.8101], ["O", 0.0649, 0.2925, 0.679], ["O", 0.1842, 0.4163, 0.516], ["O", 0.5958, 0.8397, 0.4599], ["O", 0.8982, 0.1969, 0.4873], ["Si", 0.3392, 0.9724, 0.6177], ["O", 0.2666, 0.0421, 0.7175], ["Hf", 0.2906, 0.7725, 0.0058], ["O", 0.1074, 0.8128, 0.0059], ["O", 0.3045, 0.2703, 0.947], ["O", 0.4406, 0.6619, 0.9228], ["O", 0.2298, 0.6062, 0.0105], ["O", 0.1153, 0.1486, 0.8784], ["Hf", 0.2808, 0.1334, 0.4046], ["Hf", 0.0515, 0.2832, 0.5051], ["O", 0.2877, 0.77, 0.1857], ["O", 0.5342, 0.4986, 0.37], ["Hf", 0.353, 0.436, 0.4135], ["Hf", 0.8277, 0.0437, 0.5694], ["O", 0.9082, 0.2569, 0.2411], ["O", 0.4145, 0.3674, 0.2357], ["Hf", 0.1159, 0.9945, 0.9819], ["Si", 0.9677, 0.7998, 0.4948], ["O", 0.0168, 0.7707, 0.6171], ["Hf", 0.1944, 0.4155, 0.6861], ["O", 0.2332, 0.7232, 0.411], ["O", 0.6225, 0.8055, 0.82], ["Hf", 0.5804, 0.734, 0.9832], ["Si", 0.3146, 0.6858, 0.2949], ["O", 0.1203, 0.4254, 0.8668], ["O", 0.5111, 0.2477, 0.8306], ["O", 0.2902, 0.5468, 0.2923], ["Hf", 0.5942, 0.1627, 0.9592], ["Hf", 0.8915, 0.1162, 0.1226], ["O", 0.0205, 0.6825, 0.8466], ["O", 0.6368, 0.4506, 0.7038], ["Hf", 0.5861, 0.8158, 0.6261], ["O", 0.8438, 0.8681, 0.8245], ["O", 0.7319, 0.3935, 0.4697], ["Hf", 0.609, 0.6852, 0.3324], ["Hf", 0.6595, 0.9608, 0.335], ["O", 0.4645, 0.8452, 0.0548], ["Hf", 0.0525, 0.3511, 0.2432], ["Hf", 0.3656, 0.2587, 0.1167], ["Hf", 0.7691, 0.2329, 0.3729], ["O", 0.7515, 0.7631, 0.0183], ["O", 0.0821, 0.9284, 0.8137], ["O", 0.5244, 0.9898, 0.256], ["O", 0.9771, 0.4234, 0.3921], ["Hf", 0.5833, 0.4921, 0.5538], ["O", 0.7737, 0.5678, 0.2677], ["O", 0.0693, 0.1315, 0.0976], ["Hf", 0.3815, 0.9617, 0.1783], ["O", 0.686, 0.6269, 0.4874], ["O", 0.0693, 0.879, 0.4242], ["O", 0.7951, 0.063, 0.2625], ["O", 0.4441, 0.8958, 0.6653], ["Hf", 0.5973, 0.4334, 0.8676], ["O", 0.5958, 0.611, 0.1568], ["O", 0.385, 0.0471, 0.5078], ["O", 0.4158, 0.4505, 0.834], ["O", 0.7053, 0.8106, 0.2576], ["O", 0.1443, 0.1313, 0.5355], ["O", 0.2693, 0.9604, 0.0397], ["O", 0.0322, 0.4352, 0.0887], ["Si", 0.7938, 0.3048, 0.002], ["O", 0.7256, 0.3115, 0.8862], ["O", 0.6949, 0.0946, 0.4645], ["O", 0.6512, 0.2904, 0.2747], ["O", 0.9314, 0.6777, 0.4383], ["O", 0.7616, 0.4173, 0.0836], ["O", 0.463, 0.1065, 0.0568]]}, "run_times": ["r²SCAN and HSE06 on the channel's crystal in our DFT code (8 atoms): 26 s on 16 vCPUs (Intel Xeon).", "melt, quench and vibrations of the glass with PET-MAD, 6 runs (105 atoms): 2,193 to 2,435 s each on 4 vCPUs (AMD EPYC).", "r²SCAN relaxation of the glass in our DFT code, 6 runs (105 atoms): 224 to 977 s each on 16 vCPUs (AMD EPYC, Intel Xeon).", "levels of the glass in our DFT code, once with HSE06 and twice with dielectric-dependent PBE0, 6 runs (105 atoms): 405 to 776 s each on 16 vCPUs (AMD EPYC, Intel Xeon).", "melt and quench of the insulator on the channel with PET-MAD, 10 runs (224 atoms): 800 to 1,470 s each on 16 vCPUs (AMD EPYC, Intel Xeon).", "r²SCAN relaxation of the stack in our DFT code, 10 runs (224 atoms): 174 to 347 s each on 16 vCPUs (AMD EPYC, Intel Xeon)."]}